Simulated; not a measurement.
{"step": "Al(CH3CH(CH2)CH3)2(iPr-amd)* → Al(CH3CH(CH2)CH3)(iPr-amd)* + CH3CH(CH2)CH3*", "abbreviations": {"CH3CH(CH2)CH3": "isobutyl, C4H9", "iPr-amd": "N,N'-diisopropylacetamidinate, C8H17N2"}, "face": "CoAl(110)", "about": "Part of a network of reactions for the thermal atomic layer deposition of CoAl on itself. The slab was cut from the crystal at rev-vdW-DF2's lattice (a = 2.839 Å), and is 6.2 Å thick, with its lowest 50% of atoms held and Al and Co outermost. It's the face that NiAl and RhAl have lowest in rev-vdW-DF2, and its surface energy is 5% above that of CoAl's own lowest, (210), at the middle of the film's range of chemical potentials. In rev-vdW-DF2's tests of this slab with Cl, CO and an adatom, a finer k-mesh than the energies' moved an energy of adsorption by up to 0.02 eV (0.8%), a wider cell (where the site was the same) by 0.006 eV (0.3%), and more held layers by 0.04 eV (1.9%), where the percentages are of those energies' mean size. The clean slab has no moment in rev-vdW-DF2, but r²SCAN+rVV10 has a magnetic state that is 41 meV an atom lower, which isn't used.", "method": "Plane-wave PAW DFT in our DFT code. rev-vdW-DF2 made the structures and vibrations, from starts that learned potentials proposed, and r²SCAN+rVV10, optB88-vdW and RPBE are single points on those structures. optB88-vdW is close kin to rev-vdW-DF2, so their agreement shows little, and RPBE has no dispersion, so it binds large fragments too weakly. A star marks what is adsorbed. Each fragment is alone in its cell on a clean face, where a film that grows is crowded and rough. Energies are electronic, with no zero-point energy unless they say so. The slab is Al56Co56, with its lowest 56 atoms held, in a cell of 1.60 nm² by 25 Å, with a dipole correction. Its k-mesh is 2×2 shifted for structures and 2×2 shifted for energies, which are extrapolated from a Gaussian smearing of 0.2 eV. Each energy had a search for lower electronic states. rev-vdW-DF2's also tested for a magnet, and the other methods have spin only where it found one. Wavenumbers are with the slab held still, so by the reduced mass the stretch of a bond to one of its atoms is too low, by up to about half where that atom is much the lighter. Reactants and products are each at their lowest found, and apart, from runs that aren't among those timed here. Free molecules and solids were relaxed in rev-vdW-DF2 too, in cells and meshes of their own, and each method has one cutoff for them and the slab. Atoms count as bonded within 1.22 times the sum of their covalent radii plus 0.1 Å, and hollows of different stacking aren't told apart.", "search": "The learned potential PET-MAD began 18 scans and 40 guesses with the bonds half made, and refined the lowest, which it also tried at 24 other places. Another learned potential climbed from 32 copies of the lowest tops. DFT tried 2 of the lowest paths, and a lower one may exist. Moves between sites and conformers are taken to be faster than the step. One calculator jumped between all these structures, which is the likely cause of any warning on its trajectory's energy.", "known_errors": ["Against 15 barriers of small molecules on Ru, Rh, Ir and NiAl, derived from measurements (three are those of functionals that match molecular beams, one of them RPBE), the mean absolute error was 0.41 eV (46% of the mean size) in rev-vdW-DF2, 0.50 (55%) in r²SCAN+rVV10, 0.35 (39%) in optB88-vdW and 0.16 (18%) in RPBE. On average rev-vdW-DF2 put the 7 from the gas 0.56 eV (77%) too low, the 5 splittings on the surface 0.29 eV (31%) too low and the 3 recombinations 0.28 eV (22%) too high. In rev-vdW-DF2, 29 differences between them of over 0.2 eV (0.87 on average) were 58% off, and 86% had the right sign. So rev-vdW-DF2 missed our pass mark (0.2 eV and 25%, with differences under 50% off and 85% right in sign). RPBE met it. Trends between faces are barely tested. No measured case had a halogen, a precursor or a large ligand, or was on Mo or a silicide.", "In all 26 whole reactions that were checked against tabulated enthalpies (of metal halides, carbonyls and RuO₄), all four methods put the way from the gaseous precursor to the film too far uphill, by a mean 1.6 to 1.9 eV a molecule (47% to 57% of the mean size). Their spread doesn't show this error, and how it's shared among the steps is unknown.", "A random 162 steps were searched again on PET-MAD alone, about three times as hard and from another seed. In rev-vdW-DF2 its top was over 0.1 eV lower (about 14% of a typical barrier) in 24, and that much higher in 11. Only 10 of the lower ones were converged saddles that lead to the products, and those were at most 0.5 eV lower.", "As a test of the program alone, VASP made r²SCAN+rVV10 single points on the same structures for 1099 steps of smaller fragments without spin. Its barriers differed from our DFT code's by a mean 0.004 eV (0.6% of their mean size), and by at most 0.03."], "outcome": "The top is a saddle that was converged on DFT's forces, with a negative curvature along its mode. DFT relaxations from its two sides gave the structures before and after it. Those could stop at 0.05 eV/Å, so either may be a shelf and no true minimum.", "top_above_the_reactants_eV": {"rev-vdW-DF2": 0.25, "r²SCAN+rVV10": 0.16, "optB88-vdW": 0.39, "RPBE": 0.29, "range": "0.23 eV, 84% of their mean size (0.23 eV without RPBE)"}, "top_above_the_free_molecule_eV": {"rev-vdW-DF2": -1.41, "r²SCAN+rVV10": -1.78, "optB88-vdW": -1.35, "RPBE": 1.97, "range": "3.75 eV, 230% of their mean size (0.43 eV without RPBE)", "signs": "differ, but only by RPBE's"}, "reaction_energy_eV": {"rev-vdW-DF2": -0.88, "r²SCAN+rVV10": -0.97, "optB88-vdW": -0.76, "RPBE": -1.51, "range": "0.75 eV, 73% of their mean size (0.21 eV without RPBE)", "signs": "agree"}, "rates": {"about": "By transition-state theory, at kT/h over the highest in free energy of the top and the two sides, with no tunnelling, diffusion or count of equivalent paths. Where two fragments meet, a constant is per site, and is to be multiplied by both coverages. The adsorbate's atoms vibrate harmonically on a rigid slab, with imaginary modes and those under 50 cm⁻¹ raised to that, which understates the entropy of what is loosely bound.", "°C": [200, 300, 400], "forward": {"rev-vdW-DF2_zero_point_change_to_the_top_eV": -0.04, "rev-vdW-DF2_prefactor_over_the_top_at_300_°C_per_s": "1.4e+13", "log10_rate_constant_per_s": {"rev-vdW-DF2": [10.9, 11.4, 11.7], "r²SCAN+rVV10": [11.9, 12.2, 12.3], "optB88-vdW": [9.4, 10.1, 10.6], "RPBE": [10.4, 11.0, 11.3], "range": [2.5, 2.1, 1.7], "range_without_RPBE": [2.5, 2.1, 1.7]}}, "backward": {"rev-vdW-DF2_zero_point_change_to_the_top_eV": 0.01, "rev-vdW-DF2_prefactor_over_the_top_at_300_°C_per_s": "2.8e+11", "log10_rate_constant_per_s": {"rev-vdW-DF2": [-0.6, 1.5, 2.9], "r²SCAN+rVV10": [-0.6, 1.5, 3.0], "optB88-vdW": [-0.9, 1.2, 2.7], "RPBE": [-7.8, -4.4, -2.1], "range": [7.2, 5.9, 5.1], "range_without_RPBE": [0.3, 0.3, 0.3]}}, "from_the_gas": {"about": "Of an ideal gas that is trapped at every collision, and then either leaves or takes this step, on 15 sites a nm².", "collisions_per_site_and_s_at_10_Pa": [4800.0, 4400.0, 4000.0], "log10_chance_per_collision": {"rev-vdW-DF2": [0.0, 0.0, 0.0], "r²SCAN+rVV10": [0.0, 0.0, 0.0], "optB88-vdW": [0.0, 0.0, 0.0], "RPBE": [-29.6, -26.0, -23.4], "range": [29.6, 26.0, 23.4], "range_without_RPBE": [0.0, 0.0, 0.0]}}}, "in_rev-vdW-DF2": {"apart": {"Al(CH3CH(CH2)CH3)2(iPr-amd)*": "Al to 1 Al and 1 Co; N to 1 Co; H to 1 Co; N to 1 Al", "Al(CH3CH(CH2)CH3)(iPr-amd)*": "Al to 1 Al and 1 Co; N to 1 Al", "CH3CH(CH2)CH3*": "C to 1 Al and 2 Co"}, "along_the_path": {"before": {"eV_against_the_top_on_the_structures_mesh": -0.07, "parting_Al1–C15_Å": 2.44, "bonded": "Al to 1 Al and 2 Co; C to 1 Co; H to 1 Co (×2); N to 1 Al and 1 Co"}, "top": {"eV_against_the_top_on_the_structures_mesh": 0.0, "parting_Al1–C15_Å": 3.04, "bonded": "Al to 2 Al and 2 Co; C to 1 Al and 1 Co; H to 1 Co (×2); N to 1 Al and 1 Co"}, "after": {"eV_against_the_top_on_the_structures_mesh": -0.45, "parting_Al1–C15_Å": 3.52, "bonded": "Al to 2 Al and 2 Co; C to 1 Co (×2); H to 1 Al and 2 Co; N to 1 Al and 1 Co"}}, "at_the_top": {"bonds_to_the_slab_Å": {"Al1–Co(s)": [2.42, 2.55], "Al1–Al(s)": [2.73, 3.17], "C15–Co(s)": [2.24], "C15–Al(s)": [2.35], "H19–Co(s)": [1.73], "N33–Al(s)": [2.03], "N33–Co(s)": [2.25], "H35–Co(s)": [1.84]}, "own_bonds_Å": {"Al1–C2": 2.02, "C2–C5": 1.54, "C5–C7": 1.53, "C5–C11": 1.53, "C15–C18": 1.54, "C18–H19": 1.17, "C18–C20": 1.53, "C18–C24": 1.53, "C28–C32": 1.49, "C32–N33": 1.42, "N33–C34": 1.51, "C34–C36": 1.52, "C34–C40": 1.53, "Al1–N44": 1.99, "C32–N44": 1.3, "N44–C45": 1.49, "C45–C47": 1.53, "C45–C51": 1.53}, "bader_charge_e": -0.39, "bader_charges_e": {"Al1": 1.78, "C2": -0.64, "C5": 0.07, "C7": 0.03, "C11": 0.01, "C15": -0.42, "C18": 0.01, "C20": 0.02, "C24": 0.02, "C28": -0.01, "C32": 0.94, "N33": -1.25, "C34": 0.3, "C36": 0.01, "C40": 0.01, "N44": -1.34, "C45": 0.32, "C47": 0.03, "C51": 0.01}, "work_function_eV": {"clean": 5.01, "with_it": 3.6}, "d_band_centre_of_the_bonded_atoms_when_clean_eV": -0.72, "largest_move_of_a_slab_atom_Å": 0.27, "wavenumbers_cm-1": "83i 44 56 63 72 77 87 92 92 97 109 121 125 133 139 150 153 167 174 182 189 200 203 219 229 237 240 251 256 267 279 291 301 311 346 350 358 375 376 390 402 406 420 423 446 474 513 528 564 574 589 610 682 760 789 802 813 857 863 866 891 893 909 913 915 931 932 937 940 955 987 1005 1005 1016 1044 1049 1076 1088 1099 1111 1121 1133 1136 1146 1149 1153 1163 1181 1184 1209 1225 1296 1299 1308 1313 1322 1336 1339 1344 1347 1351 1356 1358 1359 1367 1370 1380 1385 1414 1415 1418 1421 1422 1424 1428 1431 1435 1438 1438 1440 1442 1446 1451 1453 1455 1523 1556 2130 2540 2755 2784 2804 2881 2885 2890 2904 2913 2914 2915 2920 2921 2931 2945 2950 2962 2968 2972 2976 2977 2987 2988 2990 2992 2997 2999 2999 3004 3018 3020 3024 3032 3096", "structure_Å": "Al1 0.00 0.00 2.01; C2 -0.38 1.24 3.56; H3 0.62 1.42 4.01; H4 -0.92 0.63 4.31; C5 -1.10 2.59 3.40; H6 -0.77 3.07 2.45; C7 -0.74 3.56 4.53; H8 0.34 3.75 4.58; H9 -1.07 3.16 5.50; H10 -1.24 4.53 4.38; C11 -2.61 2.41 3.32; H12 -2.91 1.81 2.44; H13 -3.12 3.39 3.23; H14 -2.99 1.91 4.22; C15 2.89 0.89 1.78; H16 2.01 0.85 2.44; H17 3.46 -0.03 2.07; C18 3.70 2.10 2.30; H19 4.23 2.75 1.49; C20 2.85 3.09 3.09; H21 2.58 2.65 4.07; H22 1.92 3.35 2.56; H23 3.39 4.03 3.27; C24 4.89 1.63 3.16; H25 5.52 2.48 3.46; H26 4.51 1.13 4.07; H27 5.52 0.91 2.62; C28 0.47 -4.04 3.07; H29 -0.31 -4.78 2.90; H30 1.29 -4.31 2.36; H31 0.86 -4.12 4.09; C32 0.04 -2.67 2.68; N33 -1.03 -2.52 1.77; C34 -2.38 -2.65 2.45; H35 -3.13 -2.66 1.61; C36 -2.73 -1.45 3.32; H37 -3.77 -1.53 3.66; H38 -2.08 -1.39 4.21; H39 -2.64 -0.50 2.75; C40 -2.62 -3.94 3.23; H41 -3.69 -3.99 3.48; H42 -2.38 -4.84 2.64; H43 -2.05 -3.97 4.17; N44 0.67 -1.58 3.02; C45 1.76 -1.50 4.03; H46 2.09 -0.45 3.98; C47 1.22 -1.71 5.44; H48 0.39 -1.01 5.64; H49 0.86 -2.73 5.61; H50 2.01 -1.51 6.17; C51 3.00 -2.35 3.72; H52 3.86 -1.94 4.27; H53 3.25 -2.33 2.64; H54 2.88 -3.40 4.01; Al(s) -0.92 1.45 -0.10; Al(s) 1.47 -1.86 -0.10; Co(s) 1.49 0.67 0.05; Co(s) -0.94 -1.06 0.06; Al(s) 3.76 -0.29 -0.06; Co(s) 3.71 2.24 -0.07; Al(s) -0.87 -3.57 0.04; Co(s) -3.28 -2.66 -0.22"}}, "notes": ["Whatever has over nine atoms other than H is in a wider cell than the rest. Each energy is taken against its own cell's clean slab.", "Past the top further bonds part, to give Al(CH3CH(CH2)CH3)(iPr-amd)* + CH3C(CH2)CH3* + H*, so the path doesn't end at the equation's products, and any backward rate follows only from detailed balance.", "In RPBE the reactant lies above the free molecule at this structure, so that method's rates here mean little.", "No barrier was sought between the gas and its adsorbed state."], "run_times": ["a search for a fragment's poses with the learned potential PET-MAD (166 atoms): 2,844 s on 16 vCPUs (Intel Xeon).", "a search for a step's saddles with the learned potential PET-MAD (166 atoms): 2,156 s on 16 vCPUs (Intel Xeon).", "rev-vdW-DF2 search for a saddle and its ends in our DFT code, with the learned potential PET-MAD choosing the steps, 2 runs (166 atoms): 1,279 to 4,595 s each on 16 vCPUs (Intel Xeon).", "rev-vdW-DF2 relaxation of a slab in our DFT code (112 atoms): 90 s on 16 vCPUs (AMD EPYC).", "rev-vdW-DF2 single point on a slab in our DFT code, with a search for lower electronic states, 3 runs (112 to 166 atoms): 39 to 2,333 s each on 16 vCPUs (AMD EPYC, Intel Xeon).", "r²SCAN+rVV10 single point on a slab in our DFT code, with a search for lower electronic states, 2 runs (112 to 166 atoms): 229 to 519 s each on 16 vCPUs (AMD EPYC, Intel Xeon).", "optB88-vdW single point on a slab in our DFT code, with a search for lower electronic states, 2 runs (112 to 166 atoms): 55 to 59 s each on 16 vCPUs (AMD EPYC).", "RPBE single point on a slab in our DFT code, with a search for lower electronic states, 2 runs (112 to 166 atoms): 37 to 55 s each on 16 vCPUs (AMD EPYC, Intel Xeon).", "searches for saddles and their ends with a learned potential, and not DFT (166 atoms): 44 s on one shared H100.", "rev-vdW-DF2 force constants of an adsorbate by finite differences in our DFT code, 9 runs (166 atoms): 968 to 2,653 s each on 16 vCPUs (AMD EPYC, Intel Xeon)."]}